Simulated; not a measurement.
{"material": "amorphous SiO₂/largely crystalline HfO₂ with an oxide layer of 50% Ba and 50% Ta", "family": "dipole layers between amorphous silica and largely crystalline hafnia", "design": {"dopant": "Ta", "codopant": "Ba", "share": 50}, "added_cations_1e14_per_cm2": {"Ba": 3.63, "Ta": 3.63}, "method": "Learned potentials made this structure. NEP89 quenched the two films, and PET-MAD relaxed them, and then, with every mass set to 25 u, melted the middle of the stack at 5000 K, held it at 3200 K for 4.5 ps, cooled it to 1400 K in 9 ps and then to 100 K, and relaxed it. r²SCAN at 500 eV (PAW, Γ point, dipole correction) then relaxed it for up to 12 steps, towards 0.12 eV/Å. Atoms tagged 0 stayed where the potentials put them, and those tagged 2 moved as one body. The undoped stacks' and crystalline oxides' values were calculated beforehand in the DFT code, with the same PAW files. A threshold shift is the vacuum step of a blank, which is the same stack with a layer of HfO₂, less this stack's.", "check_against_measurements": "This method missed its check: for six elements, differences between mean shifts were 0.32 V off, where 0.25 was allowed and predicting no change gives 0.44. That supports a large change's direction, and not its size. The other quantities are unchecked. No measured shift was compared for Ba.", "limits": "There is no silicon channel, gate metal or fixed charge, and the layer was put at the interface by hand. The potentials have no explicit long-range electrostatics. PET-MAD's energies favour large dipoles more than r²SCAN's do, so it probably exaggerates differences between layers. The slab's free faces can set its gap. The melt's height is fixed by an assumed volume for each oxide, which the added thickness mostly repeats.", "note": "This is one small glass. Its step scatters from glass to glass by 0.6 to 1.2 V, depending on the layer, so only the mean of many is a prediction. A state's shares are as the DFT code divides it among the atoms, and another division would give other shares.", "zero_of_the_shifts": "The blank only adds HfO₂ to HfO₂, which should shift nothing, yet its vacuum step lies 0.26 ± 0.05 V from that of the stack with no layer, for an unknown cause. So the zero of these shifts is unsure by about that much, and those from the blank were mostly more negative than the measured ones.", "threshold_shift_of_all_cells_V": {"mean": -0.731, "standard_error": 0.082, "cells": 128, "mean_from_the_stack_with_no_layer": -0.466}, "r2SCAN": {"vacuum_step_hafnia_less_silica_eV": -0.008, "slab_gap_eV": 3.475, "highest_filled_state_shares": {"O": 0.96, "Si": 0.0, "Hf": 0.04, "Ta": 0.0, "Ba": 0.0}, "lowest_empty_state_shares": {"O": 0.33, "Si": 0.03, "Hf": 0.04, "Ta": 0.59, "Ba": 0.0}, "threshold_shift_V": -1.344, "largest_force_left_eV_per_angstrom": 0.101, "dopants": {"Ba": {"effective_coordination_number": 5.62, "oxygen_bond_angstrom": 2.68, "share_of_its_oxygens_on_Si": 0.06, "share_of_its_oxygens_on_Hf": 0.78}, "Ta": {"effective_coordination_number": 5.0, "oxygen_bond_angstrom": 1.939, "share_of_its_oxygens_on_Si": 0.18, "share_of_its_oxygens_on_Hf": 0.68}}, "Si_O_Si_bridges": 45, "oxygens_on_one_Si": 6, "O_O_bonds": 0}, "structure_from_the_learned_potentials": {"cell_angstrom": [10.5, 10.5, 30.0], "elements": "O O O O Si O O Si O Si O Si O O O O O Si Si O O Si Si Si O Si O O O Si O O O Si Si O O O Si O Si O O Si O Si O O Si O O O O O Si O O O O O O Si O Si Si O O O Si O O Si O O Hf O O O O O Hf O Hf Hf O O O Hf Hf O Hf Hf O O Hf Hf O O O O O O O O O Hf O O Hf Hf O O O O O O O Hf O O O Hf Hf Hf O Hf Hf O O O Hf O O O Hf O O O Hf O Hf O Hf O O O O O O Ta Ba O Ba O Ta O O Ba O Ba Ta O O O Ta O", "tags": "1110101011001110101010100111111101010000011100000000000110011100111100011122121222121121222221111111221212212122121121211121112222122112211121221111111111111111111111", "positions_angstrom": [[3.157, 5.967, 12.019], [7.931, 7.968, 10.195], [9.834, 2.818, 12.192], [5.884, 2.443, 5.747], [0.667, 3.093, 11.296], [0.564, 1.267, 5.662], [3.947, 8.84, 13.324], [8.22, 1.629, 8.547], [9.017, 5.854, 9.111], [3.908, 5.408, 10.695], [4.979, 0.571, 7.512], [3.121, 4.092, 7.929], [5.984, 9.94, 12.02], [0.701, 9.515, 10.082], [1.472, 9.811, 12.653], [8.508, 2.124, 5.507], [9.852, 8.411, 12.111], [9.2, 8.319, 6.124], [1.432, 8.274, 9.285], [8.0, 7.351, 5.518], [5.732, 1.034, 10.046], [5.835, 0.018, 8.765], [8.54, 7.577, 11.702], [1.862, 1.843, 9.024], [3.276, 1.653, 5.878], [4.403, 7.806, 9.285], [8.478, 2.065, 10.055], [3.143, 5.0, 9.305], [2.007, 7.756, 14.405], [2.422, 9.256, 13.873], [0.482, 4.5, 10.555], [0.736, 6.952, 9.912], [7.012, 6.582, 7.795], [10.124, 5.826, 10.28], [3.934, 6.487, 6.416], [2.977, 8.363, 9.804], [9.583, 1.3, 7.744], [5.411, 6.386, 5.722], [4.66, 1.943, 6.696], [0.157, 7.94, 5.475], [6.974, 6.236, 6.194], [9.581, 0.334, 11.775], [3.196, 1.887, 9.978], [8.787, 1.715, 11.592], [1.915, 0.639, 7.932], [9.534, 1.0, 6.14], [1.792, 3.168, 8.061], [2.84, 7.321, 5.557], [8.152, 7.243, 8.755], [7.395, 0.229, 8.359], [2.162, 9.77, 5.671], [4.149, 7.168, 7.858], [7.429, 4.682, 5.875], [3.195, 5.057, 6.642], [1.643, 8.293, 6.054], [4.574, 1.697, 12.294], [4.937, 6.627, 10.29], [9.048, 9.944, 5.873], [7.467, 2.858, 7.789], [9.189, 6.091, 11.61], [4.503, 3.959, 11.17], [5.915, 0.99, 11.644], [4.41, 3.12, 7.786], [1.981, 0.748, 6.287], [3.577, 2.632, 11.377], [0.69, 1.937, 10.134], [5.473, 9.008, 9.151], [2.122, 3.008, 12.07], [7.337, 3.072, 6.181], [9.196, 7.953, 7.727], [1.437, 8.235, 7.651], [0.206, 9.676, 11.632], [8.934, 8.602, 18.811], [3.988, 5.907, 20.554], [2.178, 0.487, 24.098], [0.426, 6.886, 24.522], [3.953, 3.338, 20.794], [2.182, 9.734, 22.513], [9.16, 0.808, 18.865], [5.679, 9.741, 22.51], [9.177, 0.488, 24.095], [5.678, 7.214, 22.711], [7.347, 7.343, 19.118], [5.678, 0.491, 24.094], [7.414, 3.303, 20.791], [8.622, 5.712, 18.39], [5.678, 1.964, 22.704], [9.202, 9.849, 20.409], [7.429, 8.328, 22.993], [7.429, 4.445, 24.467], [5.678, 5.74, 24.098], [0.43, 3.073, 22.996], [3.93, 4.444, 24.47], [7.415, 5.861, 20.591], [5.761, 6.461, 16.461], [0.388, 1.973, 19.254], [7.424, 8.55, 20.866], [5.69, 5.96, 18.588], [5.435, 7.14, 14.472], [3.804, 5.043, 15.01], [0.428, 4.443, 24.467], [9.179, 7.209, 22.701], [0.424, 8.618, 20.854], [7.431, 6.888, 24.52], [7.41, 0.541, 20.658], [7.429, 3.078, 22.993], [2.178, 7.206, 22.707], [4.081, 7.31, 17.08], [3.927, 8.326, 22.997], [9.196, 4.771, 20.396], [7.429, 9.695, 24.468], [0.427, 9.693, 24.464], [3.882, 0.568, 20.509], [2.178, 1.956, 22.706], [2.048, 0.579, 18.728], [3.892, 8.541, 20.881], [3.926, 6.886, 24.525], [5.669, 4.681, 20.343], [9.18, 1.959, 22.706], [7.423, 7.825, 12.833], [2.131, 3.172, 18.961], [2.178, 4.721, 20.325], [3.928, 3.077, 22.995], [3.537, 6.567, 13.87], [7.177, 7.649, 16.959], [2.131, 9.756, 20.42], [2.178, 5.737, 24.099], [5.678, 4.492, 22.512], [3.928, 1.636, 24.522], [3.93, 9.695, 24.471], [3.974, 1.985, 19.076], [7.427, 1.638, 24.519], [9.176, 9.737, 22.51], [0.45, 0.594, 20.663], [5.64, 9.934, 20.413], [9.179, 4.486, 22.509], [0.428, 1.634, 24.525], [7.734, 2.372, 17.061], [7.377, 1.958, 19.207], [0.37, 3.294, 20.858], [9.178, 5.739, 24.093], [5.582, 8.448, 19.048], [0.429, 8.323, 22.993], [2.181, 4.485, 22.514], [5.641, 3.266, 18.847], [9.92, 4.535, 16.141], [3.54, 1.758, 16.989], [0.397, 5.751, 20.211], [0.624, 9.578, 16.763], [1.846, 0.454, 16.771], [1.992, 4.105, 16.489], [2.55, 10.416, 14.994], [8.517, 10.031, 16.65], [2.46, 8.484, 18.852], [5.945, 8.838, 13.565], [6.885, 4.758, 16.16], [5.745, 0.764, 18.748], [5.575, 2.422, 15.567], [9.248, 3.358, 18.858], [0.44, 7.212, 17.91], [8.459, 4.218, 17.121], [6.465, 10.008, 14.813], [2.565, 5.788, 18.576], [7.279, 1.695, 12.256], [3.895, 7.245, 19.025], [0.643, 1.831, 16.86]]}, "structure_after_r2SCAN": {"cell_angstrom": [10.5, 10.5, 30.0], "elements": "O O O O Si O O Si O Si O Si O O O O O Si Si O O Si Si Si O Si O O O Si O O O Si Si O O O Si O Si O O Si O Si O O Si O O O O O Si O O O O O O Si O Si Si O O O Si O O Si O O Hf O O O O O Hf O Hf Hf O O O Hf Hf O Hf Hf O O Hf Hf O O O O O O O O O Hf O O Hf Hf O O O O O O O Hf O O O Hf Hf Hf O Hf Hf O O O Hf O O O Hf O O O Hf O Hf O Hf O O O O O O Ta Ba O Ba O Ta O O Ba O Ba Ta O O O Ta O", "tags": "1110101011001110101010100111111101010000011100000000000110011100111100011122121222121121222221111111221212212122121121211121112222122112211121221111111111111111111111", "positions_angstrom": [[2.903, 5.892, 11.906], [7.861, 7.935, 10.182], [9.781, 2.671, 12.211], [5.884, 2.443, 5.747], [0.59, 2.996, 11.29], [0.564, 1.267, 5.662], [3.62, 8.657, 13.149], [8.22, 1.629, 8.547], [9.01, 5.852, 9.095], [3.819, 5.398, 10.69], [4.979, 0.571, 7.512], [3.121, 4.092, 7.929], [5.753, 9.822, 11.973], [0.482, 9.392, 9.946], [1.294, 9.808, 12.414], [8.508, 2.124, 5.507], [9.669, 8.386, 12.124], [9.2, 8.319, 6.124], [1.375, 8.208, 9.271], [8.0, 7.351, 5.518], [5.697, 1.012, 10.046], [5.835, 0.018, 8.765], [8.398, 7.494, 11.704], [1.862, 1.843, 9.024], [3.276, 1.653, 5.878], [4.35, 7.819, 9.296], [8.406, 2.143, 10.042], [3.124, 4.998, 9.278], [1.552, 7.628, 14.094], [2.094, 9.092, 13.645], [0.379, 4.41, 10.575], [0.751, 6.851, 9.904], [7.012, 6.582, 7.795], [10.089, 5.776, 10.288], [3.934, 6.487, 6.416], [2.914, 8.38, 9.792], [9.583, 1.3, 7.744], [5.411, 6.386, 5.722], [4.66, 1.943, 6.696], [0.157, 7.94, 5.475], [6.974, 6.236, 6.194], [9.373, 0.245, 11.563], [3.182, 1.9, 9.975], [8.663, 1.668, 11.557], [1.915, 0.639, 7.932], [9.534, 1.0, 6.14], [1.792, 3.168, 8.061], [2.84, 7.321, 5.557], [8.152, 7.243, 8.755], [7.395, 0.229, 8.359], [2.162, 9.77, 5.671], [4.149, 7.168, 7.858], [7.429, 4.682, 5.875], [3.195, 5.057, 6.642], [1.643, 8.293, 6.054], [4.494, 1.654, 12.292], [4.842, 6.646, 10.335], [9.048, 9.944, 5.873], [7.467, 2.858, 7.789], [9.13, 6.045, 11.595], [4.429, 3.963, 11.197], [5.806, 0.88, 11.646], [4.41, 3.12, 7.786], [1.981, 0.748, 6.287], [3.523, 2.625, 11.392], [0.66, 1.873, 10.102], [5.435, 9.009, 9.132], [2.045, 2.934, 12.067], [7.337, 3.072, 6.181], [9.196, 7.953, 7.727], [1.437, 8.235, 7.651], [-0.004, 9.6, 11.485], [8.289, 8.063, 18.478], [3.317, 5.368, 20.189], [1.486, -0.096, 23.762], [-0.266, 6.303, 24.187], [3.276, 2.799, 20.469], [1.49, 9.151, 22.178], [8.5, 0.266, 18.577], [4.987, 9.158, 22.175], [8.485, -0.095, 23.76], [4.986, 6.631, 22.376], [6.689, 6.808, 18.767], [4.986, -0.092, 23.759], [6.744, 2.752, 20.459], [7.95, 5.144, 18.064], [4.986, 1.381, 22.369], [8.533, 9.29, 20.091], [6.737, 7.745, 22.658], [6.737, 3.863, 24.132], [4.986, 5.158, 23.764], [-0.262, 2.49, 22.66], [3.238, 3.862, 24.135], [6.724, 5.318, 20.254], [5.144, 5.871, 16.173], [-0.283, 1.444, 18.966], [6.751, 7.995, 20.521], [5.017, 5.41, 18.229], [5.044, 6.811, 14.196], [3.374, 4.784, 14.862], [-0.264, 3.86, 24.132], [8.487, 6.626, 22.366], [-0.254, 8.047, 20.509], [6.739, 6.305, 24.186], [6.727, -0.013, 20.333], [6.737, 2.495, 22.658], [1.486, 6.624, 22.372], [3.463, 6.85, 16.702], [3.235, 7.743, 22.662], [8.507, 4.217, 20.082], [6.737, 9.113, 24.134], [-0.265, 9.11, 24.129], [3.204, -0.0, 20.219], [1.486, 1.374, 22.371], [1.406, 0.064, 18.444], [3.202, 7.96, 20.523], [3.234, 6.303, 24.19], [4.999, 4.15, 20.018], [8.488, 1.377, 22.371], [7.215, 7.662, 12.77], [1.434, 2.664, 18.667], [1.5, 4.207, 20.002], [3.236, 2.494, 22.66], [3.104, 6.375, 13.81], [6.55, 7.096, 16.647], [1.45, 9.188, 20.1], [1.486, 5.154, 23.764], [4.986, 3.909, 22.177], [3.236, 1.054, 24.186], [3.238, 9.112, 24.136], [3.302, 1.461, 18.826], [6.735, 1.055, 24.184], [8.484, 9.154, 22.176], [-0.21, 0.035, 20.348], [4.963, 9.375, 20.086], [8.487, 3.903, 22.174], [-0.264, 1.052, 24.19], [7.135, 1.803, 16.752], [6.704, 1.404, 18.899], [-0.331, 2.746, 20.544], [8.486, 5.156, 23.758], [4.915, 7.897, 18.717], [-0.263, 7.74, 22.658], [1.489, 3.902, 22.179], [4.98, 2.732, 18.52], [9.339, 4.024, 15.837], [2.867, 1.364, 16.764], [-0.286, 5.193, 19.85], [0.111, 9.068, 16.348], [1.246, 0.002, 16.515], [1.418, 3.598, 16.185], [2.201, 10.204, 14.797], [8.06, 9.577, 16.337], [1.772, 7.952, 18.491], [5.584, 8.548, 13.411], [6.3, 4.193, 15.834], [5.052, 0.231, 18.44], [4.956, 1.816, 15.423], [8.59, 2.811, 18.544], [-0.251, 6.66, 17.567], [7.865, 3.658, 16.799], [5.942, 9.678, 14.732], [1.894, 5.265, 18.21], [7.182, 1.566, 12.244], [3.216, 6.731, 18.654], [-0.029, 1.315, 16.568]]}, "run_times": ["melt and quench of 2 cells with the learned potential PET-MAD, 64 runs (166 atoms): 1,967 to 9,373 s each on 4 vCPUs (AMD EPYC, Intel Xeon).", "r²SCAN relaxation, 128 runs (166 atoms): 128 to 1,095 s each on 16 vCPUs (AMD EPYC, Intel Xeon).", "HSE06 single point, 4 runs (166 atoms): 546 to 1,048 s each on 16 vCPUs (AMD EPYC, Intel Xeon)."]}